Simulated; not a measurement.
{"formula": "FeSb2O4", "space_group": "P4_2/m", "property": "refractive index and optical absorption", "method": {"name": "r²SCAN+U by independent particles, moved to HSE06's gap, without excitons, local fields, phonons or spin–orbit coupling", "program": "dft", "known_error": "We have no test on magnets, and in our tests on 54 other crystals with direct gaps over 1.2 eV, it missed the refractive index measured below the gap by 3% on average."}, "notes": ["In a magnet one shift for all transitions is crude, and those within an ion's own shell, which colour many such crystals, are missing. If p, d or f levels of Sb form a band edge, spin–orbit coupling mixes them, which can brighten a weak or forbidden transition, though not one that parity forbids, and can shrink the spread between polarisations.", "The onsets share the error of HSE06's gap. In our tests on 44 magnetic insulators of 3d metals, HSE06 missed the measured gap, mostly an edge of absorption, by 0.7 eV on average, and was usually too wide.", "The remaining notes are on the crystal's structure and ground state.", "In our tests on oxides, the gap in r²SCAN with a U missed measured ones by 0.5 eV on average, and was about as often too wide as too narrow.", "r²SCAN+U can choose the wrong magnetic order, or give one to a crystal that really has none."], "caution": "Some of these results are doubtful; see the notes after them.", "values": {"refractive_index_at_long_wavelengths": 2.15, "electronic_permittivity": 4.63, "refractive_index_at_589_nm": 2.27, "refractive_index_at_589_nm_by_polarisation": {"across c": 2.29, "along c": 2.22}, "birefringence_at_long_wavelengths": 0.053, "birefringence_at_589_nm": 0.079, "abbe_number": null, "onset_of_direct_absorption_at_1_per_μm_eV": 2.63, "onset_above_band_gap_eV": 1.18, "onset_of_direct_absorption_at_10_per_μm_eV": 3.39, "direct_absorption_at_589_nm_per_μm": 0.68, "efficiency_of_an_ideal_solar_cell_0.5_μm_thick_by_direct_absorption_percent": 13.7}, "structure": {"cell": {"a": 8.526, "c": 6.482}, "sites": [["Fe", "4i", 0, 0.5, 0.2408], ["Sb", "4j", 0.1915, 0.0573, 0], ["Sb", "4j", 0.3171, 0.7003, 0], ["O", "4j", 0.1115, 0.6086, 0], ["O", "4j", 0.4046, 0.1304, 0], ["O", "8k", 0.1265, 0.2653, 0.2986]], "relaxed_in": "r²SCAN+U (U = 2.5 eV on Fe)", "starting_structure": "a calculated one from the Alexandria database"}, "ground_state": {"method": "r²SCAN+U", "program": "dft", "energy_above_hull_meV_per_atom": 136, "magnetic_order": "antiferromagnetic"}, "notes_on_the_results": {"notes": ["Every transition is moved up by 0.40 eV, which makes the least direct gap 1.48 eV, as in HSE06. The band gap in HSE06 is 1.45 eV, and without phonons nothing is absorbed between the two.", "The transition across r²SCAN+U's least direct gap is forbidden or nearly so: its Kane energy 2|p|²/m is under 0.01 eV. The first transition at that point whose mean Kane energy is 1 eV or more lies 2.56 eV higher.", "Direct absorption that is under 1 per μm, but can still matter in a thick piece, begins at the least direct gap of 1.48 eV.", "Some polarisation reaches 1 per μm at 1.95 eV, but from 2.05 to 2.60 eV none does, and only at 2.68 eV do they all. By axis, it is first reached at 1.97 eV across c and 2.65 eV along c. In between, the strongest absorption falls back to 0.70 per μm, at 2.31 eV.", "Up to 8 eV, the mean ε₂, smoothed by 0.1 eV, has peaks of 4.9 at 4.4 eV and 4.7 at 6.4 eV.", "Light of 589 nm lies above the direct gap, so the index there is the real part of a complex one, which we haven't tested and which can change fast with the wavelength. The mean index rises by 0.1001 from 656 to 486 nm, for an Abbe number of 12.7, which doesn't count, since the crystal absorbs at or near those wavelengths.", "Sunlight (AM1.5G) offers 30.7 mA/cm² above the band gap of 1.45 eV, of which a film 500 nm thick on a mirror, with no reflection at its front, absorbs 13.1. With only the radiative loss of a perfect absorber with that gap, a film's efficiency would be 13.7%.", "The order of its spins splits polarisations that the given structure makes alike, so the spread of the onsets is unsure, and the birefringence may owe something to that order.", "A weaker band lies below the main absorption, and the onset at 1 per μm may be either's.", "The remaining notes are on the crystal's structure and ground state.", "Started from a learned potential's guess instead, DFT relaxes the crystal into another form, with space group P4_2/mbc and 15.97 Å³ per atom, which is 136 meV per atom lower.", "The crystal lies 136 meV per atom above another structure of this formula, one from the Materials Project in space group P4_2/mbc."]}, "run_times": {"this_property": ["HSE06 single point with band energies, 2 runs (56 atoms, 6 k-points, bands at 2 k-points, spin-polarised): 2.4 to 2.5 min each on 32 vCPUs (Intel Xeon).", "PBEsol+U single point, 2 runs (56 atoms, 4 k-points, spin-polarised): 48 to 57 s each on 4 vCPUs (Intel Xeon).", "PBEsol+U search for the lowest filling of the orbitals (56 atoms, 4 k-points, spin-polarised, light settings): 3.5 min on 16 vCPUs (Intel Xeon).", "r²SCAN+U single point with independent-particle optics (56 atoms, 54 k-points, 509 bands, k·p interpolation between the k-points, spin-polarised): 3.8 min on 16 vCPUs (AMD EPYC).", "r²SCAN+U single point with independent-particle optics (56 atoms, 54 k-points, 1 k-point for the optics, 114 empty bands, spin-polarised): 3.8 min on 16 vCPUs (AMD EPYC).", "Together these used 5.7 vCPU-hours."]}}